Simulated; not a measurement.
{"material": "amorphous SiO₂/largely crystalline HfO₂ with an oxide layer of 75% Ba and 25% Eu", "family": "dipole layers between amorphous silica and largely crystalline hafnia", "design": {"dopant": "Eu", "codopant": "Ba", "share": 75}, "added_cations_1e14_per_cm2": {"Ba": 5.44, "Eu": 1.81}, "method": "Learned potentials made this structure. NEP89 quenched the two films, and PET-MAD relaxed them, and then, with every mass set to 25 u, melted the middle of the stack at 5000 K, held it at 3200 K for 4.5 ps, cooled it to 1400 K in 9 ps and then to 100 K, and relaxed it. r²SCAN in VASP at 420 eV (PAW, Γ point, dipole correction) then relaxed it for up to 12 steps, towards 0.12 eV/Å. Atoms tagged 0 stayed where the potentials put them, and those tagged 2 moved as one body. A threshold shift is the vacuum step of a blank, which is the same stack with a layer of HfO₂, less this stack's. The learned potential is poor for open 4f shells, so it melted Y in place of Eu, and only the DFT relaxation tells the two apart. There Eu is trivalent, with its 4f electrons held in the core, so their levels are left out of the gap. Our DFT code has no PAW file of Eu, Gd or Yb with 4f in the core, so VASP calculated these cells. The undoped ones are our DFT code's.", "check_against_measurements": "This method missed its check: for six elements, differences between mean shifts were 0.32 V off, where 0.25 was allowed and predicting no change gives 0.44. That supports a large change's direction, and not its size. The other quantities are unchecked. No measured shift was compared for Ba. No measured shift was compared for Eu.", "limits": "There is no silicon channel, gate metal or fixed charge, and the layer was put at the interface by hand. The potentials have no explicit long-range electrostatics. PET-MAD's energies favour large dipoles more than r²SCAN's do, so it probably exaggerates differences between layers. The slab's free faces can set its gap. The melt's height is fixed by an assumed volume for each oxide, which the added thickness mostly repeats.", "note": "This is one small glass. Its step scatters from glass to glass by 0.6 to 1.2 V, depending on the layer, so only the mean of many is a prediction. A state's shares are of its weight inside VASP's PAW spheres, and another division would give other shares.", "zero_of_the_shifts": "The blank only adds HfO₂ to HfO₂, which should shift nothing, yet its vacuum step lies 0.26 ± 0.05 V from that of the stack with no layer, for an unknown cause. So the zero of these shifts is unsure by about that much, and those from the blank were mostly more negative than the measured ones.", "threshold_shift_of_all_cells_V": {"mean": -1.198, "standard_error": 0.086, "cells": 127, "mean_from_the_stack_with_no_layer": -0.934}, "r2SCAN": {"vacuum_step_hafnia_less_silica_eV": -0.237, "slab_gap_eV": 4.11, "highest_filled_state_shares": {"Si": 0.0, "O": 0.91, "Hf": 0.07, "Ba": 0.0, "Eu": 0.02}, "lowest_empty_state_shares": {"Si": 0.26, "O": 0.5, "Hf": 0.13, "Ba": 0.1, "Eu": 0.02}, "threshold_shift_V": -1.389, "largest_force_left_eV_per_angstrom": 0.145, "dopants": {"Ba": {"effective_coordination_number": 6.16, "oxygen_bond_angstrom": 2.744, "share_of_its_oxygens_on_Si": 0.7, "share_of_its_oxygens_on_Hf": 0.43}, "Eu": {"effective_coordination_number": 6.23, "oxygen_bond_angstrom": 2.326, "share_of_its_oxygens_on_Si": 0.23, "share_of_its_oxygens_on_Hf": 0.92}}, "Si_O_Si_bridges": 42, "oxygens_on_one_Si": 12, "O_O_bonds": 0}, "structure_from_the_learned_potentials": {"cell_angstrom": [10.5, 10.5, 30.0], "elements": "Si Si O O Si O O Si O Si Si Si O O O O Si Si O O O O Si O O O O O Si O Si O O O O O Si O Si O Si O O O O O O O O O Si O Si Si Si Si O Si O O O O O Si Si O O O O O O Si O O O O O O Hf O O O O O Hf O O Hf O Hf O O Hf O O O Hf Hf O Hf Hf O O Hf O O O O Hf Hf O Hf Hf Hf O O O O Hf O O O O O O O Hf O Hf Hf O O Hf O O O O Hf Hf Hf O Hf O O O Ba Ba O O Ba O Ba Eu Ba O O Eu Ba O O O", "tags": "10011110111001011101001010100101101010011100011111101000111000010011101011221221211222222111112112122221121222212121111222111111212221212121112211111111111111111", "positions_angstrom": [[8.247, 6.982, 13.725], [10.06, 7.42, 6.58], [2.42, 7.739, 7.719], [3.212, 7.944, 10.038], [9.093, 2.425, 17.637], [0.715, 3.41, 9.788], [7.338, 5.69, 13.361], [6.4, 3.985, 7.127], [5.342, 9.61, 10.509], [1.993, 10.392, 12.507], [3.903, 1.845, 13.587], [7.18, 6.887, 6.274], [9.618, 8.591, 7.632], [3.401, 0.31, 13.208], [2.889, 2.609, 8.643], [7.065, 0.941, 11.299], [10.148, 3.159, 10.992], [7.983, 4.58, 9.79], [6.654, 5.325, 6.184], [10.285, 4.555, 11.923], [2.307, 5.9, 5.923], [6.117, 7.909, 5.543], [6.723, 4.532, 12.441], [0.992, 3.598, 7.117], [4.069, 4.216, 10.335], [8.722, 7.001, 5.714], [2.948, 5.7, 12.324], [6.251, 1.048, 8.691], [8.091, 9.01, 7.997], [7.415, 8.327, 13.476], [3.432, 8.661, 8.569], [1.974, 0.59, 11.001], [10.223, 1.92, 11.934], [0.709, 1.144, 8.564], [6.817, 4.931, 10.865], [4.889, 4.062, 7.696], [9.997, 6.027, 11.295], [2.571, 5.163, 8.397], [4.986, 8.916, 6.168], [0.792, 9.183, 9.924], [1.556, 0.098, 9.502], [0.8, 0.037, 13.532], [0.806, 8.001, 5.676], [0.138, 6.085, 7.341], [6.625, 2.439, 6.546], [5.493, 1.688, 13.38], [7.998, 0.81, 13.801], [0.841, 6.758, 10.795], [8.714, 3.226, 10.231], [9.018, 5.847, 10.009], [3.731, 4.38, 11.945], [2.778, 10.134, 8.562], [1.73, 8.07, 10.711], [1.266, 2.675, 8.452], [3.678, 4.028, 8.763], [6.469, 0.862, 7.066], [5.163, 4.518, 12.748], [7.01, 1.596, 12.836], [7.5, 3.164, 12.774], [7.447, 4.266, 8.326], [7.717, 10.283, 7.01], [4.834, 8.659, 7.775], [3.55, 8.438, 5.482], [6.493, 0.056, 10.002], [1.484, 5.181, 7.171], [7.299, 7.582, 7.76], [3.194, 2.934, 12.582], [7.827, 9.595, 9.515], [0.456, 4.903, 15.657], [5.354, 0.035, 6.141], [9.461, 6.978, 12.526], [2.321, 7.546, 6.104], [7.758, 7.759, 20.854], [10.238, 0.55, 20.063], [3.61, 4.328, 24.467], [6.055, 7.823, 24.515], [5.28, 2.804, 18.945], [6.374, 6.071, 22.703], [7.491, 0.823, 22.983], [2.144, 9.52, 18.693], [3.654, 6.068, 22.507], [0.462, 7.611, 16.939], [2.445, 7.741, 20.762], [8.908, 9.57, 22.506], [7.492, 4.322, 22.989], [8.862, 7.823, 24.464], [3.608, 0.824, 24.458], [2.243, 7.82, 22.984], [6.05, 0.818, 24.508], [1.258, 0.911, 18.837], [5.403, 5.877, 19.094], [5.036, 7.86, 20.685], [3.765, 9.55, 20.349], [0.059, 1.74, 17.342], [8.856, 0.825, 24.459], [4.827, 0.796, 20.568], [9.773, 5.829, 16.849], [10.156, 6.07, 24.092], [5.168, 4.364, 16.689], [2.243, 4.322, 22.989], [4.908, 9.568, 24.086], [6.373, 2.573, 22.7], [1.128, 9.571, 22.705], [6.445, 7.777, 19.138], [3.222, 4.339, 20.743], [6.054, 4.318, 24.518], [8.047, 6.288, 18.577], [8.902, 2.576, 22.506], [4.905, 6.069, 24.094], [2.24, 0.823, 22.987], [3.653, 2.579, 22.508], [9.189, 6.078, 20.366], [7.495, 7.82, 22.988], [3.826, 6.223, 20.382], [1.124, 6.07, 22.697], [2.399, 0.67, 20.808], [5.934, 7.602, 17.1], [7.656, 0.628, 20.879], [4.465, 2.471, 16.92], [8.86, 4.328, 24.464], [3.656, 9.568, 22.502], [1.123, 2.571, 22.697], [3.673, 7.11, 15.5], [3.066, 1.726, 18.164], [10.418, 4.6, 21.049], [8.834, 2.839, 19.209], [1.197, 7.529, 18.771], [10.238, 7.984, 20.117], [10.155, 9.57, 24.094], [4.528, 6.226, 17.013], [0.805, 7.818, 24.514], [0.799, 0.823, 24.516], [4.905, 2.571, 24.093], [5.475, 0.851, 16.757], [0.803, 4.319, 24.515], [7.673, 4.63, 20.806], [3.612, 7.822, 24.457], [3.579, 2.394, 20.245], [10.154, 2.571, 24.091], [8.906, 9.57, 20.413], [8.767, 3.898, 16.972], [10.088, 2.773, 20.748], [6.379, 9.569, 22.695], [8.902, 6.073, 22.506], [5.066, 9.426, 18.776], [7.703, 9.635, 15.969], [4.98, 7.845, 12.276], [0.107, 5.786, 18.745], [1.374, 2.659, 19.824], [3.688, 9.546, 16.52], [8.877, 6.886, 15.197], [1.502, 6.692, 14.304], [6.968, 4.319, 18.776], [9.244, 9.914, 11.998], [7.773, 9.356, 18.738], [3.496, 2.152, 15.118], [6.412, 0.736, 19.014], [10.408, 2.564, 14.448], [7.943, 1.374, 17.314], [3.029, 6.582, 18.423], [2.085, 8.721, 12.184]]}, "structure_after_r2SCAN": {"cell_angstrom": [10.5, 10.5, 30.0], "elements": "Si Si O O Si O O Si O Si Si Si O O O O Si Si O O O O Si O O O O O Si O Si O O O O O Si O Si O Si O O O O O O O O O Si O Si Si Si Si O Si O O O O O Si Si O O O O O O Si O O O O O O Hf O O O O O Hf O O Hf O Hf O O Hf O O O Hf Hf O Hf Hf O O Hf O O O O Hf Hf O Hf Hf Hf O O O O Hf O O O O O O O Hf O Hf Hf O O Hf O O O O Hf Hf Hf O Hf O O O Ba Ba O O Ba O Ba Eu Ba O O Eu Ba O O O", "tags": "10011110111001011101001010100101101010011100011111101000111000010011101011221221211222222111112112122221121222212121111222111111212221212121112211111111111111111", "positions_angstrom": [[8.285, 7.003, 13.562], [10.06, 7.42, 6.58], [2.42, 7.739, 7.719], [3.239, 7.895, 10.0], [9.274, 2.475, 17.229], [0.707, 3.423, 9.769], [7.333, 5.724, 13.291], [6.4, 3.985, 7.127], [5.271, 9.622, 10.467], [1.97, 10.34, 12.454], [3.866, 1.866, 13.418], [7.18, 6.887, 6.274], [9.618, 8.591, 7.632], [3.379, 0.315, 13.112], [2.889, 2.609, 8.643], [7.037, 0.968, 11.229], [10.146, 3.156, 10.979], [7.979, 4.568, 9.785], [6.654, 5.325, 6.184], [10.286, 4.562, 11.878], [2.307, 5.9, 5.923], [6.117, 7.909, 5.543], [6.69, 4.55, 12.409], [0.992, 3.598, 7.117], [4.118, 4.245, 10.297], [8.722, 7.001, 5.714], [2.902, 5.729, 12.22], [6.251, 1.048, 8.691], [8.091, 9.01, 7.997], [7.46, 8.347, 13.309], [3.432, 8.661, 8.569], [1.92, 0.569, 10.972], [10.264, 1.919, 11.914], [0.709, 1.144, 8.564], [6.808, 4.953, 10.833], [4.889, 4.062, 7.696], [10.028, 6.012, 11.195], [2.571, 5.163, 8.397], [4.986, 8.916, 6.168], [0.801, 9.138, 9.855], [1.535, 0.075, 9.476], [0.793, -0.075, 13.501], [0.806, 8.001, 5.676], [0.138, 6.085, 7.341], [6.625, 2.439, 6.546], [5.446, 1.721, 13.242], [7.961, 0.775, 13.676], [0.876, 6.706, 10.674], [8.71, 3.211, 10.221], [9.031, 5.82, 9.929], [3.709, 4.419, 11.881], [2.778, 10.134, 8.562], [1.748, 8.024, 10.636], [1.266, 2.675, 8.452], [3.678, 4.028, 8.763], [6.469, 0.862, 7.066], [5.124, 4.568, 12.716], [6.988, 1.616, 12.764], [7.455, 3.181, 12.715], [7.447, 4.266, 8.326], [7.717, 10.283, 7.01], [4.834, 8.659, 7.775], [3.55, 8.438, 5.482], [6.449, 0.045, 9.992], [1.484, 5.181, 7.171], [7.299, 7.582, 7.76], [3.151, 2.949, 12.417], [7.787, 9.578, 9.504], [0.749, 5.042, 15.447], [5.354, 0.035, 6.141], [9.478, 7.003, 12.366], [2.321, 7.546, 6.104], [7.905, 7.816, 20.403], [10.384, 0.596, 19.616], [3.761, 4.386, 24.003], [6.207, 7.88, 24.051], [5.334, 2.949, 18.536], [6.526, 6.129, 22.239], [7.643, 0.881, 22.519], [2.33, 9.572, 18.274], [3.806, 6.125, 22.043], [0.533, 7.757, 16.63], [2.606, 7.789, 20.31], [9.06, 9.628, 22.042], [7.644, 4.38, 22.525], [9.014, 7.881, 24.0], [3.76, 0.881, 23.994], [2.395, 7.878, 22.52], [6.202, 0.876, 24.044], [1.439, 0.936, 18.448], [5.566, 5.986, 18.628], [5.185, 7.934, 20.242], [3.935, 9.63, 19.924], [0.23, 1.758, 16.947], [9.008, 0.883, 23.995], [4.946, 0.88, 20.143], [9.949, 5.895, 16.596], [10.308, 6.128, 23.628], [5.289, 4.491, 16.227], [2.395, 4.38, 22.525], [5.06, 9.626, 23.622], [6.525, 2.631, 22.236], [1.28, 9.629, 22.241], [6.602, 7.863, 18.717], [3.355, 4.428, 20.281], [6.205, 4.376, 24.054], [8.28, 6.354, 18.13], [9.054, 2.634, 22.042], [5.057, 6.127, 23.63], [2.392, 0.88, 22.523], [3.805, 2.636, 22.044], [9.361, 6.138, 19.959], [7.646, 7.878, 22.524], [3.996, 6.294, 19.924], [1.276, 6.128, 22.234], [2.53, 0.709, 20.365], [6.137, 7.689, 16.673], [7.834, 0.686, 20.449], [4.547, 2.625, 16.576], [9.012, 4.386, 24.0], [3.808, 9.626, 22.038], [1.275, 2.629, 22.233], [3.911, 7.271, 15.019], [3.209, 1.733, 17.778], [10.542, 4.634, 20.633], [9.02, 2.888, 18.796], [1.382, 7.634, 18.416], [10.397, 8.057, 19.724], [10.307, 9.628, 23.63], [4.707, 6.353, 16.562], [0.957, 7.876, 24.05], [0.951, 0.88, 24.052], [5.057, 2.629, 23.629], [5.588, 1.076, 16.326], [0.955, 4.376, 24.051], [7.818, 4.713, 20.351], [3.764, 7.879, 23.993], [3.696, 2.48, 19.825], [10.306, 2.629, 23.627], [9.073, 9.628, 19.99], [9.014, 3.961, 16.558], [10.266, 2.811, 20.332], [6.531, 9.627, 22.231], [9.054, 6.131, 22.042], [5.246, 9.499, 18.354], [8.142, 9.631, 15.707], [4.991, 7.752, 12.304], [0.348, 5.865, 18.413], [1.54, 2.703, 19.406], [3.933, 9.699, 16.134], [9.02, 6.914, 14.978], [1.533, 6.954, 14.164], [7.132, 4.378, 18.296], [9.224, 9.966, 11.89], [7.947, 9.413, 18.326], [3.369, 2.238, 14.906], [6.571, 0.844, 18.586], [10.945, 2.736, 14.348], [8.091, 1.478, 16.886], [3.204, 6.695, 17.955], [2.102, 8.699, 12.091]]}, "run_times": ["melt and quench of 2 cells with the learned potential PET-MAD, 64 runs (161 atoms): 1,944 to 5,264 s each on 4 vCPUs (AMD EPYC, Intel Xeon).", "r²SCAN relaxation in VASP, 128 runs (161 atoms): 1,142 to 6,429 s each on 16 vCPUs (AMD EPYC, Intel Xeon).", "HSE06 single point in VASP, 4 runs (161 atoms): 1,401 to 2,580 s each on 16 vCPUs (AMD EPYC)."]}